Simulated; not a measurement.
{"formula": "Ba3Sc2O5S", "space_group": "P4/mmm", "property": "barrier to an ion's migration", "of": {"ion": "Ba", "charge": 2, "mechanism": "vacancy", "path": "the easiest that leads in all three directions"}, "method": {"name": "r²SCAN in a supercell, on paths from nudged elastic bands in the learned potential PET-MAD", "program": "The DFT code, with UPET 0.3.1 and ASE 3.30 for the paths", "known_error": "For doubly charged ions in crystals without moments we have compared only four barriers with measurements, which plain r²SCAN missed by 0.1 to 0.3 eV, three of them too low; the highest of those barriers is about 2.7 eV."}, "notes": ["The barrier is the least energy, above the lowest form of one isolated vacancy, at which the hops that were found join into one network in three directions. The energy to make the vacancy, its binding to other defects, and zero-point motion are left out.", "The supercell has 88 atoms and repeats every 11.7 Å, with the crystal's lattice held. The vacancy is made by removing Ba²⁺, against a uniform background charge, so no polaron goes with it.", "The potential's own figures and the size corrections come from structures that the learned potential PET-MAD relaxed and DFT didn't. The potential was trained on r²SCAN, and has no notion of charge.", "Each energy has its own size correction, for the strain between the defect and its periodic copies, which the potential finds in a cell of 176 atoms. By a sum over point charges, the charge's interaction with its copies makes the barrier too high by about 0.5 eV divided by the static permittivity, which wasn't calculated.", "An element's sites are numbered in the order in which the structure lists them.", "The search follows a limited number of forms and hops, and can miss a lower path.", "Fixed settings of the search for hops, unless a run says otherwise: BFGS relaxes the defect's forms to 0.015 eV/Å or for 150 steps, whichever comes first. Each hop is first relaxed halfway along, in up to 5 of the roomiest ways past the atoms in between. Only hops that may bear on a barrier, and a few more, get a band, by one of those ways. Another way gets one only if its middle lies below that band's top, so a lower way can be missed. A band starts with 5 to 9 images between its ends, and has springs of 1 eV/Å² and the improved tangent. FIRE moves it to 0.3 eV/Å or for 25 steps, and then, with its top image climbing and looser limits for the others, to 0.04 eV/Å or for 80 steps. A band that passes a resting place is split there. A top image that hasn't settled is then moved on its own, by BFGS. A hop is given up if its ends relax to other places, if over 0.12 eV/Å is left on its top image, or if an atom jumps over 2.2 Å between images. In a larger cell BFGS relaxes each form and saddle to 0.01 eV/Å or for 110 steps, with a saddle kept from moving along its unstable mode, or along its band if none is found. It counts as lost there if its fastest atom's distance to one of its 4 nearest neighbours changes by over 0.3 Å. Any band still running 120 minutes into the search is stopped, and so is any relaxation at 180 minutes.", "Fixed settings of the denser bands in PET-MAD: up to 12 hops that still have no saddle, and may decide the easiest path or the barrier that was asked for, get such bands from two starts, and keep the lower. Those have 7 to 35 images between their ends, whatever number the run has set, and springs of 5 eV/Å². FIRE moves them whole for up to 250 steps, and only then do their top images climb, by BFGS. They are given up 220 minutes into the search, and in this potential the search's other two limits on time are 180 minutes longer than usual.", "Fixed settings of DFT's correction of a hop: it takes up to 10 quasi-Newton steps, which start from the potential's force constants and move no atom over 0.2 Å. They end once the next is predicted to change the energy by under 0.02 eV, or 0.06 after the last that is allowed, and that change is added. A saddle whose first forces reach 0.15 eV/Å (rms) is also tested by a step off it, if any step is left.", "The remaining notes are on the crystal's structure and ground state.", "The gap in r²SCAN is typically 20 to 30% too narrow, by our tests."], "caution": "Some of these results are doubtful; see the notes after them.", "structure": {"cell": {"a": 4.145, "c": 11.433}, "sites": [["Ba", "1a", 0, 0, 0], ["Ba", "2g", 0, 0, 0.3479], ["Sc", "2h", 0.5, 0.5, 0.1733], ["O", "1c", 0.5, 0.5, 0], ["O", "4i", 0, 0.5, 0.1979], ["S", "1d", 0.5, 0.5, 0.5]], "relaxed_in": "r²SCAN", "starting_structure": "a calculated one, made by putting other elements into a structure from the Materials Project or the Crystallography Open Database and relaxing it with the learned potential PET-OMat"}, "values": {"barrier_in_all_three_directions_eV": 3.26, "hops_calculated_in_DFT": [{"between": "Ba1 and Ba2", "length_Å": 3.98, "direction": "along c", "saddle_above_the_lowest_form_eV": 3.26}], "neighbours_of_the_moving_ion": {"at_the_limiting_saddle": "4 O at 2.41 Å and 4 Sc at 3.12 Å", "nearest_other_atom_there": "O at 3.77 Å", "nearest_O_there_had_they_not_moved": "2.08 Å", "nearest_O_when_it_is_on_its_lattice_site": "4 at 2.69 Å"}, "size_correction_in_the_barrier_eV": -0.17, "by_the_learned_potential_alone": {"barrier_in_all_three_directions_eV": 3.41, "energies_along_the_limiting_hop_without_size_correction_eV": [0.0, 0.34, 1.48, 2.96, 3.58, 2.52, 1.24, 0.45, 0.19], "limiting_hop_bows_by_Å": 0.0}}, "ground_state": {"method": "r²SCAN", "program": "dft", "energy_above_hull_meV_per_atom": 0, "magnetic_order": "none"}, "notes_on_the_results": {"notes": ["As the potential relaxes it, without DFT, the vacancy is lowest at Ba1. It is 0.17 eV higher at Ba2.", "For the vacancy, DFT's energy is that of a structure which the potential relaxed and DFT didn't, since DFT's forces on it were already small. The path also needs 2 other kinds of hop, with lower saddles, which this calculation left to the potential.", "On the potential's vacancy and saddle, r²SCAN found forces of 0.05 eV/Å (rms). Relaxing the saddle in r²SCAN moved atoms by up to 0.07 Å. That took 1 step for the saddle.", "Of 8 candidate hops, the potential has a finished band for 4. The search dropped 4 of the 8 beforehand, for lying over about 5 eV halfway or for sliding to another resting place. With no correction for the cell's size, it has the limiting hop's top at 3.58 eV. The lowest hops that this calculation left to the potential are one from Ba2 to Ba2, of 3.48 Å along c, with its top at 0.72 eV; one from Ba2 to Ba2, of 4.15 Å along a, at 2.29 eV; one from Ba1 to Ba1, of 4.15 Å along a, at 3.45 eV.", "The easiest path, which crosses the crystal in the ab plane, takes 1.94 eV, by a calculation that rests partly on structures which only the potential relaxed.", "The potential's own barrier is rough, as any over 3 eV is, since a potential learns few cells that are so squeezed.", "In the supercell the potential has 2.29 eV for the saddle that limits its own easiest path, and on the same structures, with no atom moved, a second potential, PET-OMat, has 1.93 eV."]}, "run_times": {"this_property": ["The learned potential PET-MAD, relaxations and nudged elastic bands for a vacancy's hops, then single points of the smaller cell in PET-OMat (87 atoms, at least 4 paths, minima and saddles relaxed again with 175 atoms): 3.8 min on 16 vCPUs (AMD EPYC).", "The learned potential PET-MAD, finite-difference Hessian to precondition DFT's steps, 2 runs (87 atoms): 69 s to 2.2 min each on 4 vCPUs.", "r²SCAN single point, 3 runs (87 atoms, 1 k-point, charged cell): 24 to 29 s each on 4 vCPUs (AMD EPYC), summing to 80 s.", "Together these used 79 vCPU-minutes."]}}